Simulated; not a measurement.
{"formula": "Ge3Cl5F", "space_group": "Cm", "property": "band gap", "method": {"name": "HSE06, without phonons or spin–orbit coupling, but for the values that name the coupling", "program": "dft", "known_error": "In our tests on 31 oxides and halides of Zn, Cd, Ga, In, Ge, Sn or Sb, HSE06's gap was nearly always narrower than the measured one, by 0.55 eV on average."}, "notes": ["HSE06's band edges were sought on its k-mesh, at points where the ground state's bands lie at or near their edges, and where its own levels pointed to a narrower gap. So a place that symmetry doesn't fix is usually taken from those bands, and is only rough.", "Coordinates of k are in the reciprocal axes of the conventional cell."], "caution": "The crystal's structure or ground state is in some doubt; see the notes after the results.", "structure": {"cell": {"a": 11.068, "b": 8.655, "c": 9.799, "beta": 96.52}, "sites": [["Ge", "2a", 0, 0, 0], ["Ge", "2a", 0.0723, 0, 0.6328], ["Ge", "2a", 0.3696, 0, 0.3024], ["Ge", "2a", 0.471, 0, 0.8474], ["Ge", "2a", 0.7075, 0, 0.5862], ["Ge", "2a", 0.7704, 0, 0.2167], ["Cl", "2a", 0.1741, 0, 0.8749], ["Cl", "2a", 0.2584, 0, 0.5596], ["Cl", "2a", 0.4913, 0, 0.101], ["Cl", "2a", 0.9529, 0, 0.3521], ["Cl", "4b", 0.0575, 0.3104, 0.5805], ["Cl", "4b", 0.234, 0.192, 0.2154], ["Cl", "4b", 0.4017, 0.3085, 0.8627], ["F", "2a", 0.6335, 0, 0.8586], ["F", "2a", 0.6837, 0, 0.376]], "relaxed_in": "r²SCAN+rVV10", "starting_structure": "a calculated one from the Alexandria database"}, "values": {"band_gap_eV": 3.84, "gap_type": "indirect", "valence_top_at": "zone-boundary point k = (1, 0, 0)", "conduction_bottom_at": "zone-boundary point k = (0.5, 0.5, 0)", "least_direct_gap_eV": 3.96, "least_direct_gap_at": "near k = (0.26, 0.53, 0.07)", "band_gap_with_spin_orbit_eV": 3.82}, "ground_state": {"method": "r²SCAN+rVV10", "program": "dft", "energy_above_hull_meV_per_atom": 71, "band_gap_eV": 3.24, "magnetic_order": "none"}, "notes_on_the_results": {"notes": ["The gap with spin–orbit coupling is HSE06's, less the 0.02 eV that the coupling takes from the gap in r²SCAN on this structure.", "The remaining notes are on the crystal's structure and ground state.", "The crystal's relaxation moved far from the starting structure."]}, "run_times": {"this_property": ["HSE06 single point with band energies (18 atoms, 16 k-points, bands at 5 k-points): 55 s on 16 vCPUs (Intel Xeon).", "r²SCAN single point (18 atoms, 24 k-points): 23 s on 4 vCPUs (Intel Xeon).", "r²SCAN single point (18 atoms, 100 k-points): 18 s on 16 vCPUs (Intel Xeon).", "r²SCAN single point with band energies, 3 runs (18 atoms, 24 k-points): from 8 s (bands at 34 k-points) to 23 s (bands at 44 k-points) on 16 vCPUs, summing to 52 s.", "r²SCAN single point with band energies (18 atoms, 24 k-points, bands at 17 k-points): 39 s on 4 vCPUs (Intel Xeon).", "r²SCAN+SOC single point with band energies (18 atoms, 24 k-points, with a search for the band edges over many further k-points): 4.0 min on 16 vCPUs (Intel Xeon).", "Together these used 1.7 vCPU-hours.", "Of these, the runs added for a study of the band edges with spin–orbit coupling (methods run: r²SCAN, r²SCAN+SOC) used 87 vCPU-minutes.", "A calculation may also rest on runs that weren't added for it."]}}